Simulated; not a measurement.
{"property": "how strain changes a point defect's energies", "host": "zinc-blende GaSb", "formula": "GaSb", "defect": "Ga on a site of Sb paired with Ga on a site of Sb", "symbol": "Ga_Sb–Ga_Sb", "method": "Plane-wave PAW DFT, in a supercell of 256 sites with one k-point away from Γ, Gaussian smearing of 0.01 eV and no symmetry, at 0 K and without vibrations, dispersion or spin–orbit coupling. Each charge starts from its own lowest site, structure and spin, which a search of many sites, rebonded shapes and random moves had found in r²SCAN and HSE06, without strain and with an older build. HSE06 relaxed the atoms to 0.005 eV/Å without strain, and to 0.01 at each strain of the series. DD-r²SCAN and r²SCAN each moved the atoms again, without strain. Each method has its own lattice and elastic constants, and its cutoff's middle is 390 eV in HSE06, 450 eV in DD-r²SCAN and 450 eV in r²SCAN. DD-r²SCAN is a dielectric-dependent global hybrid on r²SCAN, whose 6.5% of exact exchange is the inverse of r²SCAN's optical permittivity. Each relaxed cell was searched for lower electronic states, with an open shell's net spin held. A strained one starts from the unstrained structure and magnetic order, so another form may come lower under strain. Dipoles come from the stress less the perfect supercell's, averaged over the defect's own symmetry. Charged formation energies have Kumagai and Oba's correction, with r²SCAN's static permittivity and its slope in the strain. Their dipoles take the band edge's own slope, in place of the program's estimated offset.", "known_error": "Against measurements, and as a share of their mean size, HSE06 missed the volumes of 12 dopants in Si, Ge, GaAs and diamond by 20% on average, the pressure shifts of 16 levels in Si, Ge, GaAs and InP by 19%, and the traceless dipoles of 6 defects in Si and diamond by 26%, with every clear sign right. Most of those levels' shifts are largely the band's own. No other host was checked, and so no oxide or nitride.", "definitions": "Strain and stress are positive in tension. The conventional cell's a lies along x and its b in the plane of x and y, and tensors are listed as xx, yy, zz, yz, xz and xy. The elastic dipole is minus the formation energy's slope in the strain, with the atoms' chemical potentials fixed. The relaxation volume is that energy's slope in the pressure, where 1 Å³ is 6.24 meV/GPa. It's the crystal's change of volume at a fixed number of sites. An atom's listed neighbours are only its nearest, and may leave out bonds that are over about a tenth longer. A charged defect's values depend on where its electrons go, and have the Fermi level tied to the valence band's top unless they name the conduction band. Where a strain splits either edge, dipoles and slopes take its mean, while the series takes the highest valence state and the lowest conduction one. Under biaxial strain the crystal is a film on the named plane with a free face, and under uniaxial stress a bar along the named direction with free sides, both by linear elasticity. Planes or directions that are alike in HSE06 are listed apart where another method tells them apart. They may be alike only by chance. Otherwise that method's state has less symmetry, or a slight distortion was averaged away in HSE06, and then which of them is singled out is arbitrary. Slopes are for the printed orientation under each equivalent plane or direction. The series takes at each sign the one that lowers the energy most, as if the defect could turn. Each charge is oriented and turned by itself, so the difference of two charges' printed slopes needn't be a level's.", "notes": ["At the charge -3: In the search this pair lay above its separated parts at every Fermi level, so it isn't bound, and would last only while they can't move.", "At a volume change of -1.5% in HSE06, the charge -2 may have changed its form, as an atom moved 0.32 Å.", "At a biaxial strain of -2% in HSE06, the charge -2 may have changed its form, as an atom moved 0.33 Å.", "At a biaxial strain of -1% in HSE06, the charge -2 may have changed its form, as an atom moved 0.33 Å and its energy is 17 meV lower than the stresses account for.", "At a uniaxial strain of -1% in HSE06, the charge -2 may have changed its form, as an atom moved 0.33 Å and its energy is 16 meV lower than the stresses account for.", "In HSE06 the correction for the charge's images gives +4 Å³ of the relaxation volume of the charge -3, which is less sure for that."], "host_crystal": {"space_group": "F-43m", "a_b_c_Å": {"HSE06": [6.141, 6.141, 6.141], "DD-r²SCAN": [6.122, 6.122, 6.122], "r²SCAN": [6.132, 6.132, 6.132]}, "volume_per_atom_Å3": {"HSE06": 28.94, "DD-r²SCAN": 28.68, "r²SCAN": 28.82}, "bulk_modulus_GPa": {"HSE06": 54, "DD-r²SCAN": 55, "r²SCAN": 54}, "elastic_constants_in_HSE06_GPa": {"C11": 87, "C12": 37, "C44": 44}, "band_gap_eV": {"HSE06": 0.73, "DD-r²SCAN": 0.73, "r²SCAN": 0.42}, "gap_under_pressure_meV_per_GPa": {"HSE06": 153.1, "DD-r²SCAN": 145.1, "r²SCAN": 141.1}, "dipole_to_add_per_unit_charge_for_the_conduction_band_in_HSE06_eV": [8.2, 8.2, 8.2, 0.0, 0.0, 0.0]}, "states": [{"charge": -2, "net_spin_μB": 0, "structure_in_HSE06": {"point_group_within_0.04_Å": "m", "in_words": "One Ga has 4 Ga at 2.44 to 2.53 Å, and lies 0.19 Å from a site of Sb, which in the perfect crystal has 4 neighbours at a mean 2.66 Å. One Ga has 3 Ga at 2.45 to 2.47 Å, and lies 0.27 Å from a site of Sb, which in the perfect crystal has 4 neighbours at a mean 2.66 Å. The host's other largest moves are Ga by 0.33 Å and Ga by 0.31 Å.", "nearest_atoms_Å": ["Ga -1.57 -1.57 0.02", "Ga 1.57 1.57 -0.02", "Ga -0.14 -3.06 -1.28", "Ga -3.06 -0.14 -1.28", "Ga -0.08 2.87 -1.27", "Ga 2.87 -0.08 -1.27", "Ga -0.31 -0.31 1.72", "Ga 2.82 2.82 1.71", "Ga -2.93 -2.93 1.67"]}, "Bader_charges_and_volumes_in_HSE06": "Ga +0.03 e and 23.8 Å³; Ga +0.09 e and 26.0 Å³; the perfect host's Ga +0.44 e and 20.6 Å³; the perfect host's Sb -0.44 e and 37.3 Å³", "elastic_dipole_eV": {"HSE06": [-4.9, -4.9, -1.2, 1.3, 1.3, -4.4], "DD-r²SCAN": [-8.2, -8.2, -2.1, 0.0, 0.0, -7.0], "r²SCAN": [-8.3, -8.3, -2.6, 0.0, 0.0, -6.9]}, "relaxation_volume_Å3": {"HSE06": -11.0, "DD-r²SCAN": -18.0, "r²SCAN": -19.1}, "relaxation_volume_with_the_Fermi_level_at_the_conduction_band_Å3": {"HSE06": -60.0, "DD-r²SCAN": -64.5, "r²SCAN": -64.3}, "slopes_of_the_formation_energy": {"meV_per_%_of_biaxial_strain": {"(0 0 1)": {"HSE06": 87, "DD-r²SCAN": 147, "r²SCAN": 144}, "(0 1 0), (1 0 0)": {"HSE06": 20, "DD-r²SCAN": 33, "r²SCAN": 38}}, "meV_per_%_of_strain_under_uniaxial_stress": {"[1 1 0]": {"HSE06": 88, "DD-r²SCAN": 144, "r²SCAN": 141}, "[1 -1 0]": {"HSE06": -3, "DD-r²SCAN": -1, "r²SCAN": -1}, "[1 0 -1], [0 1 -1]": {"HSE06": 23, "DD-r²SCAN": 16, "r²SCAN": 18}, "[0 1 1], [1 0 1]": {"HSE06": -4, "DD-r²SCAN": 16, "r²SCAN": 18}}}}, {"charge": -3, "net_spin_μB": 1, "structure_in_HSE06": {"point_group_within_0.04_Å": "mm2", "in_words": "One Ga has 4 Ga at 2.45 to 2.55 Å, and lies on a site of Sb, which in the perfect crystal has 4 neighbours at a mean 2.66 Å. A second has the same distances. The largest moments, in μB, are 0.20 on Ga, 0.14 on Ga and 0.14 on Ga.", "nearest_atoms_Å": ["Ga 0.00 1.50 -1.50", "Ga 0.00 -1.50 1.50", "Ga 1.39 0.08 -2.93", "Ga 1.39 -2.93 0.08", "Ga 1.39 2.93 -0.08", "Ga 1.39 -0.08 2.93", "Ga -1.52 2.88 -2.88", "Ga -1.52 -2.88 2.88", "Ga -1.43 0.00 0.00"]}, "Bader_charges_and_volumes_in_HSE06": "Ga +0.05 e and 23.8 Å³; Ga +0.05 e and 23.8 Å³", "elastic_dipole_eV": {"HSE06": [-2.4, -5.1, -5.1, 3.2, 0.0, 0.0], "DD-r²SCAN": [-3.6, -6.3, -6.3, 3.3, 0.0, 0.0], "r²SCAN": [-3.9, -6.5, -6.5, 3.3, 0.0, 0.0]}, "relaxation_volume_Å3": {"HSE06": -12.5, "DD-r²SCAN": -15.7, "r²SCAN": -16.9}, "relaxation_volume_with_the_Fermi_level_at_the_conduction_band_Å3": {"HSE06": -86.1, "DD-r²SCAN": -85.5, "r²SCAN": -84.7}, "slopes_of_the_formation_energy": {"meV_per_%_of_biaxial_strain": {"(0 0 1), (0 1 0)": {"HSE06": 32, "DD-r²SCAN": 45, "r²SCAN": 49}, "(1 0 0)": {"HSE06": 82, "DD-r²SCAN": 95, "r²SCAN": 97}}, "meV_per_%_of_strain_under_uniaxial_stress": {"[1 1 0], [1 -1 0], [1 0 -1], [1 0 1]": {"HSE06": 15, "DD-r²SCAN": 22, "r²SCAN": 24}, "[0 1 1]": {"HSE06": 7, "DD-r²SCAN": 13, "r²SCAN": 13}, "[0 1 -1]": {"HSE06": 73, "DD-r²SCAN": 80, "r²SCAN": 81}}}}], "levels": [{"transition": "(-2/-3)", "notes": ["In r²SCAN it lies outside the gap."], "above_the_valence_band_eV": {"HSE06": 0.66, "DD-r²SCAN": 0.57, "r²SCAN": 0.46}, "growth_of_its_distance_from_the_valence_band_meV_per_GPa": {"HSE06": -10, "DD-r²SCAN": 14, "r²SCAN": 14}, "growth_of_its_distance_from_the_conduction_band_meV_per_GPa": {"HSE06": 163, "DD-r²SCAN": 131, "r²SCAN": 127}}], "agreement_of_the_methods": "Each of the defect's volumes and slopes has 3 methods. Of the 16 that aren't close to zero, they differ on the sign of 2 (the uniaxial slope for the charge -2 on [0 1 1] and the shift of (-2/-3) from the valence band), and their range is a median 35% of the largest size. They differ on the order of the charges' volumes.", "series_in_HSE06": {"hydrostatic_pressure": {"volume_change_%": [-1.5, 0.0, 1.5], "pressure_GPa": [0.83, 0.0, -0.77], "band_gap_eV": [0.858, 0.734, 0.612], "charge_-2": {"change_in_formation_energy_meV": [-70, 0, 44], "mean_distance_from_Ga_to_its_4_nearest_Ga_Å": [2.505, 2.466, 2.472], "mean_distance_from_Ga_to_its_3_nearest_Ga_Å": [2.464, 2.457, 2.465]}, "charge_-3": {"change_in_formation_energy_meV": [-70, 0, 58], "mean_distance_from_Ga_to_its_4_nearest_Ga_Å": [2.467, 2.481, 2.495]}, "(-2/-3)_above_the_valence_band_eV": [0.662, 0.663, 0.676], "notes": ["At +1.5%, (-2/-3) lies in the conduction band, so the charge -3 isn't stable in the gap there, though the supercell holds it."]}, "biaxial_strain_on_(0 0 1)_unless_another_is_named": {"strain_%": [-2.0, -1.0, 0.0, 1.0, 2.0], "stress_GPa": [-2.0, -0.96, 0.0, 0.9, 1.73], "volume_change_per_unit_strain": 1.16, "band_gap_eV": [0.836, 0.788, 0.734, 0.565, 0.399], "rise_of_the_valence_top_beyond_its_mean_slope_meV": [84, 40, 0, 73, 143], "what_spin–orbit_coupling_would_add_to_that_rise_meV": [4, 1, 0, -33, -59], "charge_-2": {"plane": ["(0 0 1)", "(0 0 1)", null, "(0 1 0)", "(0 1 0)"], "change_in_formation_energy_meV": [-478, -217, 0, -136, -279], "mean_distance_from_Ga_to_its_4_nearest_Ga_Å": [2.501, 2.512, 2.466, 2.478, 2.49], "mean_distance_from_Ga_to_its_3_nearest_Ga_Å": [2.462, 2.469, 2.457, 2.466, 2.475]}, "charge_-3": {"plane": ["(1 0 0)", "(1 0 0)", null, "(0 0 1)", "(0 0 1)"], "change_in_formation_energy_meV": [-448, -210, 0, -194, -388], "mean_distance_from_Ga_to_its_4_nearest_Ga_Å": [2.461, 2.471, 2.481, 2.492, 2.504]}, "(-2/-3)_above_the_valence_band_eV": [0.693, 0.67, 0.663, 0.604, 0.553], "notes": ["At +1% and +2%, (-2/-3) lies in the conduction band, so the charge -3 isn't stable in the gap there, though the supercell holds it."]}, "uniaxial_stress_along_[1 1 0]_unless_another_is_named": {"strain_%": [-1.0, 0.0, 1.0], "stress_GPa": [-0.93, 0.0, 0.88], "volume_change_per_unit_strain": 0.56, "band_gap_eV": [0.717, 0.734, 0.653], "rise_of_the_valence_top_beyond_its_mean_slope_meV": [61, 0, 34], "what_spin–orbit_coupling_would_add_to_that_rise_meV": [-27, 0, -6], "charge_-2": {"direction": ["[1 1 0]", null, "[0 1 1]"], "change_in_formation_energy_meV": [-257, 0, -72], "mean_distance_from_Ga_to_its_4_nearest_Ga_Å": [2.516, 2.466, 2.471], "mean_distance_from_Ga_to_its_3_nearest_Ga_Å": [2.475, 2.457, 2.463]}, "charge_-3": {"direction": ["[0 1 -1]", null, "[0 1 1]"], "change_in_formation_energy_meV": [-261, 0, -96], "mean_distance_from_Ga_to_its_4_nearest_Ga_Å": [2.476, 2.481, 2.486]}, "(-2/-3)_above_the_valence_band_eV": [0.659, 0.663, 0.639]}}, "run_times": ["HSE06 relaxation and search for lower states of the perfect supercell, in the DFT code (256 atoms): 101 s on one H100.", "HSE06 relaxation and search for lower states, in the DFT code, 3 runs (256 atoms): 115 to 141 s each on one H100.", "HSE06 relaxations and searches for lower states under strain of the perfect supercell, in the DFT code, 7 runs (256 atoms): 193 to 389 s each on one H100.", "HSE06 relaxations and searches for lower states under strain, in the DFT code, 2 runs (256 atoms): 799 to 869 s each on one H100.", "DD-r²SCAN relaxation and search for lower states of the perfect supercell, in the DFT code (256 atoms): 137 s on one H100.", "DD-r²SCAN relaxation and search for lower states, in the DFT code, 2 runs (256 atoms): 167 to 174 s each on one H100.", "r²SCAN relaxation and search for lower states of the perfect supercell, in the DFT code (256 atoms): 336 s on 32 vCPUs (Intel Xeon).", "r²SCAN relaxation and search for lower states, in the DFT code, 2 runs (256 atoms): 923 to 1,775 s each on 32 vCPUs (AMD EPYC 9755)."]}